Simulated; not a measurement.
{"formula": "Na2ZnSbH", "space_group": "P2_1/m", "property": "Mössbauer parameters", "of": {"nucleus": "121Sb"}, "method": {"name": "r²SCAN", "program": "dft", "known_error": "In our tests its isomer shifts missed 16 measured ones by 0.5 mm/s on average, and its quadrupole couplings missed 83 measured ones of various elements, three of them Sb's, by 10% in the median."}, "notes": ["The parameters are for atoms at rest. Velocities are for the γ ray of 37.13 keV. The coupling is eQVzz, for the ground level's tabulated quadrupole moment Q of −543 mb (Stone, IAEA, INDC(NDS)-0833, 2021).", "The isomer shift is against InSb, from the density at the nucleus by a straight line that is fitted to the measured shifts of 16 sites. In our tests that line put InSb itself at +0.47 mm/s, and not at zero. How well it ranks similar crystals hasn't been tested.", "Spin–orbit coupling is left out, which can move the gradients at and beside Sb. In our tests it moved some heavy elements' by next to nothing, and Bi's in Bi₂Se₃ by over half.", "The remaining notes are on the crystal's structure and ground state.", "The gap in r²SCAN is typically 20 to 30% too narrow, by our tests.", "With spin–orbit coupling a gap in r²SCAN is usually too narrow, so it needn't be nearer the real one than the gap without."], "structure": {"cell": {"a": 6.335, "b": 4.383, "c": 8.435, "beta": 108.91}, "sites": [["Na", "2e", 0.1888, 0.25, 0.406], ["Na", "2e", 0.2236, 0.25, 0.9516], ["Zn", "2e", 0.5771, 0.25, 0.7629], ["Sb", "2e", 0.6558, 0.25, 0.2928], ["H", "2e", 0.8484, 0.25, 0.842]], "relaxed_in": "r²SCAN", "starting_structure": "a calculated one from the Alexandria database"}, "values": {"sites": {"Sb": {"isomer_shift_mm_per_s": 1.2, "quadrupole_coupling_mm_per_s": -3.93, "Vzz_1e21_V_per_m2": 8.96, "asymmetry": 0.31, "Vzz_axis": "along b"}}}, "ground_state": {"method": "r²SCAN", "program": "dft", "energy_above_hull_meV_per_atom": 20, "magnetic_order": "none"}, "notes_on_the_results": {"notes": ["By Löwdin's projections, Sb's valence shell holds 1.75 s and 4.69 p electrons, of which the p orbital along the axis of Vzz holds 1.47 electrons, and the two across it 1.61 each on average. These counts move charge from anions to cations, so they compare only between sites with like neighbours, and to about 0.03 electron. In our tests an imbalance of under 0.2 electron followed the gradient poorly. In a few test crystals an s electron was worth about −19 mm/s of shift, and a p electron +1."]}, "run_times": {"this_property": ["r²SCAN single point with electric field gradients (10 atoms, 180 k-points): 21 s on 4 vCPUs (Intel Xeon).", "r²SCAN single point (10 atoms, 180 k-points): 33 s on 4 vCPUs (Intel Xeon).", "Together these used 3.6 vCPU-minutes."]}}